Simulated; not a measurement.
{"property": "migration barrier, by several methods", "host": "Sc2O3", "host_structure": "bixbyite", "defect": "interstitial Fe", "charge": 3, "unpaired_electrons": 5, "definition": "The highest point of the lowest path that was found on which the guest can travel without end in at least one direction, counted from the defect's lowest form (a form is a relaxed local minimum), at a fixed charge and spin. As for diffusion in equilibrium, the path needn't pass through that form, though a guest that starts there has to get out of it first. The guest may take a host atom's site while that atom stays beside it (within 3.3 Å for the lowest form, unless the path has a lower one, and about 4.7 Å on the way, or 0.3 Å more in the larger cell). It leaves out the energy to form the defect, and any trapping at others. That path is r²SCAN's, for travel in all three dimensions. A rough first look in r²SCAN tried the charges +3, +2, +1 and 0. This one was taken as the lowest of those over part of the gap. It needn't be the stable one at a given Fermi level.", "in_every_method": "The structures are r²SCAN's, in fixed supercells on the host's r²SCAN lattice, and the other methods' values are at those. A method shares the doubts of those that it builds on. There is no zero-point, thermal or spin–orbit term, and the two functionals have no added dispersion term. The number of unpaired electrons is held. A charged cell has a uniform background, and no correction, which would nearly cancel in a barrier.", "check_against_measurements": "The only measured barriers of interstitials in oxides were of H, Li and He in TiO₂, SnO₂ and In₂O₃. The methods agreed far better with each other than with those. The search can miss a lower form or path, which no later method would mend, and a measured barrier can include trapping or be along a harder direction.", "methods": [{"method": "r²SCAN", "program": "dft", "how": "Plane-wave PAW DFT, on the host's r²SCAN lattice, with the supercell fixed and all atoms free. Forms were relaxed from many starts and joined by climbing-image elastic bands, in r²SCAN at 420 eV, in 80 sites with one mean-value k-point. The search then went on from its low forms and hops in 320 sites with the Γ point. In all it took 306 relaxations and 200 bands in r²SCAN. r²SCAN's barrier is from single points on the deciding structures, at 520 eV with one mean-value k-point. Those runs were made earlier, and aren't among the times below.", "known_error": "It missed 5 measured barriers in oxides by 0.42 eV on average (at worst 1.16 too low).", "barrier_eV": 1.48}, {"method": "HSE06", "program": "dft", "how": "r²SCAN's value, plus the change from r²SCAN to HSE06 in self-consistent single points, in 80 sites at 520 eV with one mean-value k-point.", "known_error": "It missed 5 measured barriers in oxides by 0.44 eV on average (at worst 1.17 too low).", "barrier_eV": 1.6}, {"method": "RPA+ on r²SCAN's orbitals", "program": "dft", "how": "r²SCAN's value, plus the change from r²SCAN to exact exchange with random-phase correlation and a local short-range correction, evaluated once on r²SCAN's orbitals. That is for the whole cell of 80 sites at 500 eV, without the cores' correlation, at the one k-point (½, ½, 0).", "known_error": "It missed 5 measured barriers in oxides by 0.47 eV on average (at worst 1.16 too low). Another k-point moved its change by up to 0.24 eV in a test with a small gap, and by 0.03 or less in four others.", "barrier_eV": 1.66, "each_run_with_its_scf": ["21.7 minutes on 32 vCPUs, with 26 GiB", "19.9 minutes on 32 vCPUs, with 26 GiB"]}, {"method": "RPA+ on HSE06's orbitals", "program": "dft", "how": "HSE06's value, plus the change from HSE06 to exact exchange with random-phase correlation and a local short-range correction, evaluated once on HSE06's orbitals. That is for the whole cell of 80 sites at 500 eV, without the cores' correlation, at the one k-point (½, ½, 0).", "known_error": "It missed 5 measured barriers in oxides by 0.47 eV on average (at worst 1.16 too low). Other k-points moved its change by up to 0.05 eV in five hops in Si and Ge.", "barrier_eV": 1.74, "each_run_with_its_scf": ["32.1 minutes on 32 vCPUs, with 29 GiB", "31.9 minutes on 32 vCPUs, with 29 GiB"]}, {"method": "CCSD(T) embedded in RPA+", "program": "dft", "how": "The value in RPA+ on HSE06's orbitals, plus the change when coupled cluster with singles, doubles and perturbative triples replaces it for 61 electrons on and around 1 Fe and 6 O, in the same cell and at the same k-point. It keeps about 8 to 11 virtual natural orbitals for each occupied one, with an MP2 correction for more. The rest of the crystal stays in RPA+.", "known_error": "It missed 5 measured barriers in oxides by 0.46 eV on average (at worst 1.13 too low). A larger region or more virtual orbitals moved it by up to 0.03 eV in five simple closed-shell hops.", "barrier_eV": 1.76, "each_run_with_its_scf_and_rpa": ["92.9 minutes on 60 vCPUs, with 92 GiB", "84.0 minutes on 60 vCPUs, with 91 GiB"]}], "warnings_in_those_runs": {"correlation_precision": "With these settings, the correlated method runs partly below double precision."}, "structures": {"about": "r²SCAN's places in the smaller cell, in Å, of the atoms near the change, at the minimum and then at the saddle, where like atoms are paired by nearness. The saddle needn't lie beside the minimum, so the arrows needn't show a single hop, and an atom's periodic image may be nearer to the guest than the place that is shown. A star marks CCSD(T)'s region.", "unit_cell_ang": [[9.835, 0.0, 0.0], [0.0, 9.835, 0.0], [0.0, 0.0, 9.835]], "supercell_ang": [[0.0, 9.835, 0.0], [9.835, 0.0, 0.0], [0.0, 0.0, -9.835]], "atoms": ["Fe* 0.00 0.00 0.00 → -0.62 0.68 -0.62", "O* -0.10 1.98 0.06 → -0.23 2.20 0.21", "O* -0.06 -0.10 -1.98 → -0.04 -0.19 -2.08", "O* -2.12 0.19 0.11 → -2.20 0.23 0.14", "O* 1.98 -0.06 0.10 → 2.06 0.01 0.07", "O* -0.10 -2.12 -0.19 → -0.12 -2.32 -0.28", "O* 0.20 -0.11 2.12 → 0.25 -0.07 2.33", "Sc 1.49 1.49 -1.49 → 1.70 1.40 -1.45", "Sc -1.77 -1.41 -1.32 → -1.71 -1.58 -1.31", "Sc -1.41 1.32 1.77 → -1.31 1.27 1.91", "Sc 1.32 -1.77 1.41 → 1.19 -1.59 1.25", "O 0.24 2.55 -2.64 → 0.27 2.45 -2.53", "Sc -1.28 1.21 -3.31 → -1.29 1.20 -3.40", "O -2.43 2.57 -2.12 → -2.40 2.50 -2.08", "O -2.78 -0.12 -2.59 → -2.72 -0.16 -2.56", "Sc -0.93 3.70 -1.22 → -0.93 3.76 -1.22", "Sc -3.73 1.20 -1.22 → -3.80 1.18 -1.24"]}, "run_times": ["r²SCAN single point, in the DFT code, 2 runs (81 atoms): 16 to 17 s each on 16 vCPUs (AMD EPYC).", "HSE06 single point, in the DFT code, 2 runs (81 atoms): 85 to 86 s each on 16 vCPUs (AMD EPYC).", "RPA+ single point on r²SCAN's orbitals, in the DFT code, 2 runs (81 atoms): 1,196 to 1,304 s each on 32 vCPUs (AMD EPYC).", "RPA+ single point on HSE06's orbitals, in the DFT code, 2 runs (81 atoms): 1,919 to 1,926 s each on 32 vCPUs (AMD EPYC).", "CCSD(T) within RPA+ single point on HSE06's orbitals, in the DFT code, 2 runs (81 atoms): 5,041 to 5,576 s each on 60 vCPUs (Intel Xeon)."]}